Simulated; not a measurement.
{"formula": "GeSe", "space_group": "Pnma", "property": "the electronic and static permittivities, Born charges and optical vibrations at Γ", "method": {"name": "the dielectric response, starting from the crystal as relaxed in r²SCAN+D4", "program": "our DFT code", "run_in": "r²SCAN+D4", "as_run": ["Our DFT code calculated the response to a field by perturbation theory in r²SCAN, and the vibrations at Γ from displacements in r²SCAN+D4, for the relaxed crystal."], "by_quantity": ["birefringence: r²SCAN, of the electrons alone, at long wavelengths; in size", "electronic permittivity: r²SCAN", "refractive index: r²SCAN, of the electrons alone, at long wavelengths"], "in_general": "Perturbation theory gives the electronic permittivity and, except in most magnets, the Born charges. Where it can't take the ground state's functional, another stands in. Harmonic vibrations give the ions' part. Against measurements, r²SCAN's electronic permittivity was typically 5% off (HSE06's 2%), at worst 31% high or 66% low, and the top frequency 3%. Across 120 crystals, r²SCAN's static permittivity was typically 4% off below 20, and 21% above. Our DFT code gives the electrons' response and force constants. A repeat uses VASP. Our own scripts take slopes where runs give only forces or Berry phases, impose symmetry and sum rules, find the modes, and apply Gonze and Lee's formulas.", "caveats": ["In our tests r²SCAN's ε∞ was 7% above measurement in GaAs, but 29% in Cu₂O, whose band edge has d states."]}, "notes": ["Our DFT code calculated the response to a field by perturbation theory in r²SCAN, and the vibrations at Γ from displacements in r²SCAN+D4, for the relaxed crystal."], "caution": "Some of these results are doubtful; see the notes after them.", "values": {"electronic_permittivity": "12.16 (in r²SCAN)", "static_permittivity": 18.0, "refractive_index": "3.487 (in r²SCAN)", "birefringence": "0.19 (in r²SCAN)", "lowest_optical_vibration_at_Γ_in_cm⁻¹": 33, "highest_vibration_at_Γ_without_the_longitudinal_shift_in_cm⁻¹": 238, "highest_vibration_at_Γ_with_the_longitudinal_shift_in_cm⁻¹": 238}, "structure": {"cell": {"a": 11.009, "b": 3.79, "c": 4.593}, "sites": [["Ge", "4c", 0.1252, 0.25, 0.1185], ["Se", "4c", 0.3512, 0.25, 0.988]], "relaxed_in": "r²SCAN+D4", "starting_structure": "a measured one from the Crystallography Open Database"}, "notes_on_the_results": {"notes": ["Electronic permittivity ε∞, with the ions held: 11.58 along a, 12.91 along b and 11.99 along c, with a mean of 12.16. Well below the gap and above the vibrations, the mean gives a refractive index of 3.487, and the birefringence is 0.190. Light that passes straight through the layers has indices of 3.463 and 3.593, which differ by 0.131. In r²SCAN, whose gaps are usually too narrow, the least direct gap is only 1.08 eV, so the index and the figures that follow from it may be too large. In our tests r²SCAN's ε∞ was 7% above measurement in GaAs, but 29% in Cu₂O, whose band edge has d states.", "Born charges in e, as means over directions: Ge +2.51 (principal values +1.94, +2.72 and +2.86), Se −2.51 (principal values −3.15, −2.86 and −1.51).", "Static permittivity, with the ions free and the cell held: 16.1 along a, 21.0 along b and 17.0 along c, with a mean of 18.0. For a field straight across the layers it is 16.1. Of the 5.85 that the ions add to the mean, 2.69 comes from the vibration at 166 cm⁻¹ (kinetic energy 52% Ge and 48% Se), 1.09 from that at 204 cm⁻¹ (53% Ge and 47% Se) and 1.02 from that at 192 cm⁻¹ (51% Se and 49% Ge). The lowest vibration that adds 0.1 or more is at 81 cm⁻¹ (54% Se and 46% Ge), and adds 0.28. The polar vibrations' mean frequency, weighted by what each adds and taken over inverse squares, is 157 cm⁻¹.", "Optical vibrations at Γ, without the longitudinal shift, run from 33 to 238 cm⁻¹, and number 21. The lowest one's kinetic energy is 51% Se and 49% Ge, and the highest one's 51% Ge and 49% Se. With the field that a long polar wave brings, the polar vibrations reach 233 cm⁻¹ at most, so the highest frequency is still the 238 of one that isn't polar."], "on_the_method": {"caveats": ["In r²SCAN, whose gaps are usually too narrow, the least direct gap is only 1.08 eV, so the index and the figures that follow from it may be too large."]}}, "run_times": {"this_calculation": ["Our DFT code, r²SCAN+D4 finite-difference Γ-point phonons with their ground state (8 atoms, 120 k-points): 68 s on 16 vCPUs (AMD EPYC).", "Our DFT code, r²SCAN DFPT permittivity and Born charges with their ground state (8 atoms, 120 k-points, 1,440-point non-uniform k-mesh for the field's response in a reduced basis): 8.3 min on 16 vCPUs (AMD EPYC).", "Together these used 2.5 vCPU-hours."]}}